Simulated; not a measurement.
{"formula": "Ti2Cu3Si", "space_group": "P6_3/mmc", "property": "plasma frequency and Fermi velocity", "method": {"name": "r²SCAN", "program": "The DFT code and BoltzTraP2 26.3.1", "known_error": "In our tests on 28 metals, its plasma frequencies missed the measured ones by 13% in the median and were mostly too high, most of all in the magnets Fe and FeSn, at 1.7 and 2.6 times the measured."}, "notes": ["BoltzTraP2 interpolated the bands from 280 irreducible k-points. The sums over the Fermi surface are at 300 K, without spin–orbit coupling. The plasma frequency is Drude's, unscreened. All electrons are taken to have one mean free path λ, which isn't calculated. Correlations that make electrons heavier are left out.", "These are the figures of the magnetic order that is given, and can change much with that order.", "The remaining notes are on the crystal's structure and ground state.", "r²SCAN can give a metal moments that are too large, or that the real one lacks, and can choose the wrong order."], "values": {"plasma_frequency_eV": 3.36, "rms_fermi_velocity_1e5_m_per_s": 3.68, "resistivity_times_mean_free_path_1e-16_ohm_m2": 16.7, "lowest_plasma_frequency_eV": 3.1, "highest_plasma_frequency_eV": 3.82, "resistivity_times_mean_free_path_along_best_axis_1e-16_ohm_m2": 12.7, "resistivity_times_mean_free_path_along_worst_axis_1e-16_ohm_m2": 19.8, "spin_polarisation_of_current_percent": -11}, "structure": {"cell": {"a": 4.868, "c": 7.753}, "sites": [["Ti", "4f", "1/3", "2/3", 0.0603], ["Cu", "6h", 0.8307, 0.6614, 0.25], ["Si", "2a", 0, 0, 0]], "relaxed_in": "r²SCAN", "starting_structure": "a calculated one from the Alexandria database"}, "ground_state": {"method": "r²SCAN", "program": "dft", "energy_above_hull_meV_per_atom": 11, "magnetic_order": "ferromagnetic"}, "notes_on_the_results": {"notes": ["The plasma frequency is 3.10 eV in the ab plane and 3.82 along c, with a root mean square of 3.36.", "The resistivity times λ is 19.8 × 10⁻¹⁶ Ω m² in the ab plane and 12.7 along c, with a harmonic mean of 16.7.", "The mean plasma frequency is 2.24 eV for the majority spin and 2.50 eV for the minority spin, which add in squares. In these sums the two spins have 0.24 and 0.18 states per eV and atom, with root-mean-square velocities of 3.27 and 4.15 × 10⁵ m/s. With one relaxation time, the current's spin polarisation is 11%, in favour of the minority spin."]}, "run_times": {"this_property": ["r²SCAN single point with band energies, 5 runs (12 atoms, 700 k-points, spin-polarised): from 10 s (bands at 56 k-points) to 52 s (bands at 320 k-points) on 16 vCPUs (AMD EPYC), summing to 2.3 min.", "BoltzTraP2, band interpolation and Boltzmann transport, 3 runs (12 atoms): from 5 s (13 bands, 56 irreducible k-points) to 6 s (13 bands, 120 irreducible k-points) on 4 vCPUs (Intel Xeon), summing to 16 s.", "Together these used 37 vCPU-minutes."]}}